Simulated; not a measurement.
{"formula": "Ba2PtSi", "space_group": "R3m", "property": "orbital make-up of the electronic states", "method": {"name": "r²SCAN+rVV10, with Löwdin's projections of the states", "program": "our DFT code", "known_error": "In our tests on 61 crystals, our DFT code and VASP agreed within 0.05 eV on a centre and 1 point on a share nine times in ten, but another choice of orbitals often changes a share by 10 to 60% of itself, and typically moves a centre by 0.1 eV, or by 0.3 for an early metal's d and 0.7 for a metal's p."}, "notes": ["Our DFT code projects the states on free atoms' orbitals, made orthogonal by Löwdin's method, and our own script averages over energy, so counts and shares are approximate.", "A shell's centre is the mean energy of the middle 80% of its filled states, over all its element's atoms, and its marks are the means around their 10% and 90% points. Its count includes its share of the bonds, so a formally empty shell has one too.", "Energies are from the Fermi level, and states are counted down to −12 eV, or −17 for Ba 5p and Si 3p. A shell may have gaps between its marks, so its centre is a mean and needn't be a level. Weight in a distant band can pull a mark far out, and the centre too.", "Densities of states are of both spins, and are converged to about 5%, except beside narrow peaks and in dips. Those at the Fermi level are averaged over about 0.1 eV, so beside a steep edge they take in its tail.", "The rest of the states lies in shells that aren't named, such as most elements' outer s, or in no orbital, as between the atoms. Most metals' empty p shells aren't projected on, so their neighbours' counts and shares take in part of that weight.", "The empty d shell of Ba is projected on for the shares, and not for the counts.", "The d shell of Ba is wide enough to take in part of the neighbours' states, so its weight at the Fermi level can be too high.", "These states are calculated without spin–orbit coupling, which would split Ba 5p and Pt 5d."], "structure": {"cell": {"a": 4.336, "c": 26.757}, "sites": [["Ba", "3a", 0, 0, 0], ["Ba", "3a", 0, 0, 0.1624], ["Pt", "3a", 0, 0, 0.4145], ["Si", "3a", 0, 0, 0.7479]], "relaxed_in": "r²SCAN+rVV10", "starting_structure": "a calculated one from the Alexandria database"}, "values": {"filled_shells": {"Ba 5p": {"electrons_per_atom": 6.0, "centre_eV": -13.98, "lower_mark_eV": -14.3, "upper_mark_eV": -13.7}, "Pt 5d": {"electrons_per_atom": 9.2, "centre_eV": -3.44, "lower_mark_eV": -4.7, "upper_mark_eV": -2.0}, "Si 3p": {"electrons_per_atom": 3.6, "centre_eV": -2.46, "lower_mark_eV": -5.8, "upper_mark_eV": -0.3}}, "states_at_the_fermi_level_per_eV_per_atom": 0.74, "mean_states_per_eV_per_atom_in_ranges_from_the_fermi_level": {"−1.5 to 0 eV": 0.66, "−0.3 to 0 eV": 0.82, "0 to 0.3 eV": 0.62, "0 to 1.5 eV": 0.94}, "shares_at_the_fermi_level_percent": {"Ba 5d": 45, "Si 3p": 26, "Pt 5d": 13, "the rest": 16}, "states_at_the_fermi_level_per_eV_per_atom_of_its_element": {"Ba 5d": 0.67, "Pt 5d": 0.39, "Si 3p": 0.77}}, "ground_state": {"method": "r²SCAN+rVV10", "program": "our DFT code", "energy_above_hull_meV_per_atom": 90, "magnetic_order": "none"}, "notes_on_the_results": {"notes": ["Within 1.5 eV of the Fermi level the density of states, per eV and atom and averaged over about 0.1 eV, is highest (1.87) at +1.20 eV. Within 1.5 eV of the Fermi level it is lowest (0.21) at −1.35 eV.", "The remaining notes are on the crystal's structure and ground state.", "The crystal's relaxation began in space group Cm with 4 atoms in the primitive cell, and ended within 0.03 Å of the higher symmetry of space group R3m."]}, "run_times": {"this_property": ["Our DFT code, r²SCAN+rVV10 single point with density of states, 2 runs (4 atoms, 400 k-points, 2,592-point k-mesh for the density of states): 23 to 38 s each on 16 vCPUs (AMD EPYC).", "Of these, the runs added for the analysis of the shells (methods run: r²SCAN+rVV10) used 10 vCPU-minutes.", "Of these, the runs added for the analysis of the Fermi level (methods run: r²SCAN+rVV10) used 6.1 vCPU-minutes.", "A calculation may also rest on runs that weren't added for it."]}}